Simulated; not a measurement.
{"formula": "SrZr5N7", "space_group": "Cmcm", "property": "band gap", "method": {"name": "HSE06, without phonons or spin–orbit coupling", "program": "dft", "known_error": "In our tests HSE06 closed several narrow gaps, of up to 0.3 eV, and an optical one of 0.75 eV. A zero can also be false where the real crystal has a lower symmetry."}, "notes": ["The calculation keeps the crystal's symmetry, so it could miss a gap that needs orbitals or charges to order, or atoms to pair."], "values": {"band_gap_eV": 0.0}, "structure": {"cell": {"a": 3.229, "b": 10.808, "c": 19.725}, "sites": [["Sr", "4c", 0, 0.2183, 0.25], ["Zr", "4a", 0, 0, 0], ["Zr", "8f", 0, 0.2615, 0.5767], ["Zr", "8f", 0, 0.4725, 0.1548], ["N", "4c", 0, 0.5403, 0.25], ["N", "8f", 0, 0.0948, 0.102], ["N", "8f", 0, 0.1615, 0.6642], ["N", "8f", 0, 0.3644, 0.0328]], "relaxed_in": "r²SCAN", "starting_structure": "a calculated one from the Alexandria database"}, "ground_state": {"method": "r²SCAN", "program": "dft", "energy_above_hull_meV_per_atom": 0, "band_gap_eV": 0.0, "magnetic_order": "none"}, "run_times": {"this_property": ["HSE06 single point with band energies (26 atoms, 54 k-points, bands at 8 k-points): 56 s on 16 vCPUs (AMD EPYC)."]}}